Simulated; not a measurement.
{"formula": "AgInTe2", "space_group": "I-42d", "property": "an insulator's band gap by Slater's half-occupation idea, a semilocal stand-in for GW", "method": {"name": "the DFT-1/2 method, starting from the crystal as relaxed in r²SCAN+rVV10", "program": "VASP 6.6.1; Quantum ESPRESSO 7.5 for the free atoms' tabulated potentials", "run_in": "PBEsol-1/2", "in_general": "Ferreira, Marques and Teles's method (2008) adds to PBEsol the change in an atom's potential on losing half an electron, cut off to give the widest gap. It is self-consistent, without spin–orbit coupling. Against Tran and Blaha's measured gaps (2017), ours average 0.3 eV too wide for 32 semiconductors (at worst 1.0), and too narrow for five wide-gap oxides (0.5), seven wide-gap halides (1.0), and copper(I) oxide and halides (0.9). Quantum ESPRESSO's atomic code gives that change in the potential, and VASP the levels. Our own scripts trim the change, add it to the PAW data, choose the shells and radii, and find the band edges.", "caveats": ["Its base functional and its rule for d shells were kept here partly because the alternatives overshot measured gaps further, and this crystal may have been among those compared."]}, "values": {"band_gap_in_PBEsol-1/2_in_eV": 1.14, "excess_of_the_least_direct_gap_over_the_band_gap_in_PBEsol-1/2_in_eV": 0}, "structure": {"cell": {"a": 6.481, "c": 12.74}, "sites": [["Ag", "4a", 0, 0, 0], ["In", "4b", 0, 0, 0.5], ["Te", "8d", 0.2459, 0.25, 0.125]], "relaxed_in": "r²SCAN+rVV10", "starting_structure": "a measured one from the Crystallography Open Database"}, "notes_on_the_results": {"notes": ["Band gap in PBEsol-1/2, by VASP, on the structure that r²SCAN+rVV10 gave: 1.14 eV, direct, at Γ.", "In plain PBEsol, the valence top's projection on the atoms' orbitals is 66% Te p and 26% Ag d. Half an electron was taken from each of Te 5p and Ag 4d.", "The radii were scanned on a coarser k-mesh, where plain PBEsol gives a gap of 0.07 eV. With Te 5p's potential cut off at 1.89, 2.21 and 2.59 Å, the gap is 0.99, 1.13 and 0.99 eV, against 0.31 without it, so 2.22 Å was taken, at the peak of a curve through those. With Ag 4d's potential cut off at 1.01, 1.18 and 1.38 Å, the gap is 1.09, 1.13 and 1.09 eV, against 0.71 without it, so 1.18 Å was taken.", "With the correction, the projection is 67% Te p and 27% Ag d at the valence top, and 46% In s, 25% Te s and 20% Te p at the conduction bottom.", "Band gap in r²SCAN+rVV10 itself, by our DFT code in the ground state: 0.56 eV, direct, at Γ."]}, "run_times": {"this_calculation": ["VASP, PBEsol-1/2 ground state and band-edge search, with the coarser runs that choose the correction (8 atoms, 75 k-points): 9.1 min on 16 vCPUs (AMD EPYC)."]}}